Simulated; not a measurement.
{"formula": "SrMn(AsO4)2", "space_group": "C2/m", "property": "band gap and magnetic moments under pressure", "method": {"name": "r²SCAN+U (U = 1.7 eV on Mn), from cells of slightly less and more volume with the shape and atoms relaxed, at 0 K", "program": "dft", "known_error": "In our tests of r²SCAN on nine mostly stiff crystals without moments, the gap's dE/d ln V was on average 1.0 eV from the measured one and its dE/dP 7 meV per GPa, though a soft crystal's error per GPa can be many times that, and those tests say nothing of a magnet's slopes."}, "notes": ["The remaining notes are on the crystal's structure and ground state.", "In our tests on oxides, the gap in r²SCAN with a U missed measured ones by 0.5 eV on average, and was about as often too wide as too narrow.", "r²SCAN+U can choose the wrong magnetic order, or give one to a crystal that really has none."], "values": {"gap_slope_with_pressure_meV_per_GPa": 36.8, "gap_slope_with_log_volume_eV": -2.3, "least_direct_gap_slope_with_log_volume_eV": -2.05, "log_moment_slope_with_log_volume": 0.21, "hydrostatic_bulk_modulus_GPa": 62.4}, "structure": {"cell": {"a": 8.001, "b": 5.353, "c": 7.369, "beta": 93.81}, "sites": [["Sr", "2a", 0, 0, 0], ["Mn", "2c", 0, 0, 0.5], ["As", "4i", 0.3694, 0, 0.7036], ["O", "4i", 0.2325, 0, 0.5203], ["O", "4i", 0.3058, 0, 0.9128], ["O", "8j", 0.0046, 0.2423, 0.3104]], "relaxed_in": "r²SCAN+U (U = 1.7 eV on Mn)", "starting_structure": "a calculated one from the Alexandria database"}, "ground_state": {"method": "r²SCAN+U", "program": "dft", "energy_above_hull_meV_per_atom": 32, "band_gap_eV": 2.22, "magnetic_order": "antiferromagnetic"}, "notes_on_the_results": {"notes": ["With 2% less and more volume (steps of 0.02 in ln V), and the shape and atoms relaxed, in the same magnetic order, the pressure changes by +1.31 and −1.19 GPa, which is a bulk modulus of 62.4 GPa. Each 1% of volume changes a by 0.46%, b by 0.10% and c by 0.41%, and the angles too.", "The r²SCAN+U gap changes by +46 meV when squeezed and by −45 meV when stretched, so dE/d ln V is −2.30 eV and dE/dP is 36.8 meV per GPa.", "The least direct gap changes by +41 meV when squeezed and by −41 meV when stretched, so its dE/d ln V is −2.05 eV and its dE/dP is 32.9 meV per GPa.", "The integral of the spin density's size, which is 0.28 μB per atom, changes by −0.42% when squeezed and by +0.43% when stretched, so d ln m/d ln V is 0.21."]}, "run_times": {"this_property": ["r²SCAN+U relaxation in a fixed cell, 9 runs (24 atoms, 128 k-points, spin-polarised): from 29 s (3 steps) to 68 s (5 steps) on 16 vCPUs (AMD EPYC), summing to 8.0 min.", "r²SCAN+U single point with band energies, 3 runs (24 atoms, 128 k-points, bands at 85 k-points, spin-polarised): 44 to 55 s each on 16 vCPUs (AMD EPYC), summing to 2.5 min.", "Together these used 2.8 vCPU-hours."]}}